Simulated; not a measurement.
{"material": "amorphous SiO₂/largely crystalline HfO₂ with an oxide layer of 75% Ti and 25% Sr", "family": "dipole layers between amorphous silica and largely crystalline hafnia", "design": {"dopant": "Ti", "codopant": "Sr", "share": 25}, "added_cations_1e14_per_cm2": {"Sr": 1.81, "Ti": 5.44}, "method": "Learned potentials made this structure. NEP89 quenched the two films, and PET-MAD relaxed them, and then, with every mass set to 25 u, melted the middle of the stack at 5000 K, held it at 3200 K for 4.5 ps, cooled it to 1400 K in 9 ps and then to 100 K, and relaxed it. r²SCAN at 500 eV (PAW, Γ point, dipole correction) then relaxed it for up to 12 steps, towards 0.12 eV/Å. Atoms tagged 0 stayed where the potentials put them, and those tagged 2 moved as one body. The undoped stacks' and crystalline oxides' values were calculated beforehand in the DFT code, with the same PAW files. A threshold shift is the vacuum step of a blank, which is the same stack with a layer of HfO₂, less this stack's.", "check_against_measurements": "This method missed its check: for six elements, differences between mean shifts were 0.32 V off, where 0.25 was allowed and predicting no change gives 0.44. That supports a large change's direction, and not its size. The other quantities are unchecked. Measured with Sr alone, in other stacks: the most negative of five caps of unknown dose (Kirsch et al., Applied Physics Letters, 2008), whose shifts were 0.25 to 0.6 V in size (Sivasubramani et al., VLSI Symposium 2007). Measured with Ti alone, in other stacks: about +0.25 V for 1 nm of its oxide (Maeng et al., Applied Physics Letters 96, 082905, 2010).", "limits": "There is no silicon channel, gate metal or fixed charge, and the layer was put at the interface by hand. The potentials have no explicit long-range electrostatics. PET-MAD's energies favour large dipoles more than r²SCAN's do, so it probably exaggerates differences between layers. The slab's free faces can set its gap. The melt's height is fixed by an assumed volume for each oxide, which the added thickness mostly repeats.", "note": "This is one small glass. Its step scatters from glass to glass by 0.6 to 1.2 V, depending on the layer, so only the mean of many is a prediction. A state's shares are as the DFT code divides it among the atoms, and another division would give other shares.", "zero_of_the_shifts": "The blank only adds HfO₂ to HfO₂, which should shift nothing, yet its vacuum step lies 0.26 ± 0.05 V from that of the stack with no layer, for an unknown cause. So the zero of these shifts is unsure by about that much, and those from the blank were mostly more negative than the measured ones.", "threshold_shift_of_all_cells_V": {"mean": -0.443, "standard_error": 0.079, "cells": 128, "mean_from_the_stack_with_no_layer": -0.178}, "r2SCAN": {"vacuum_step_hafnia_less_silica_eV": 1.069, "slab_gap_eV": 2.201, "highest_filled_state_shares": {"O": 0.95, "Si": 0.0, "Hf": 0.05, "Ti": 0.0, "Sr": 0.0}, "lowest_empty_state_shares": {"O": 0.54, "Si": 0.46, "Hf": 0.0, "Ti": 0.0, "Sr": 0.0}, "threshold_shift_V": -2.677, "largest_force_left_eV_per_angstrom": 0.096, "dopants": {"Sr": {"effective_coordination_number": 4.43, "oxygen_bond_angstrom": 2.507, "share_of_its_oxygens_on_Si": 0.25, "share_of_its_oxygens_on_Hf": 0.5}, "Ti": {"effective_coordination_number": 4.61, "oxygen_bond_angstrom": 1.885, "share_of_its_oxygens_on_Si": 0.19, "share_of_its_oxygens_on_Hf": 0.57}}, "Si_O_Si_bridges": 45, "oxygens_on_one_Si": 5, "O_O_bonds": 0}, "structure_from_the_learned_potentials": {"cell_angstrom": [10.5, 10.5, 29.0], "elements": "O O O Si O Si O Si O O O Si Si O Si O Si O O Si O O O Si Si O O O Si Si O Si O Si O Si O Si O Si O O Si O Si O O O O Si O O O O O O O O O O Si O Si O Si O O O O O Si O Hf Hf O Hf O O O O O O Hf O Hf Hf O Hf O Hf O O O O O Hf Hf Hf O O Hf O Hf O O O O Hf Hf O O O Hf O O O Hf O O Hf O O O Hf O O O O O O Hf O Hf O O O Hf O O Hf O O Hf O Ti O O O O Ti Ti Sr Ti O O O O Ti O O Ti Sr O O O O", "tags": "1110100110100011111010010000001110010101011001001011010100111100100011102221121221221211112211121112121211212121221211222122212121112122121212211111111111111111111111", "positions_angstrom": [[2.562, 5.948, 9.991], [4.006, 2.506, 11.68], [4.418, 0.453, 9.887], [3.048, 6.274, 8.516], [5.988, 5.875, 9.783], [3.704, 4.766, 6.051], [3.866, 1.414, 7.561], [4.754, 1.061, 11.384], [8.875, 8.883, 15.15], [5.513, 8.206, 5.436], [3.009, 9.666, 14.821], [8.765, 9.824, 6.369], [5.03, 0.634, 8.378], [2.208, 0.648, 5.612], [2.87, 0.233, 13.613], [6.337, 1.253, 11.488], [5.651, 7.284, 9.043], [8.114, 9.749, 11.187], [8.482, 1.496, 9.92], [8.962, 6.721, 6.56], [8.2, 7.026, 10.694], [8.94, 5.704, 7.84], [10.147, 10.12, 5.524], [2.944, 6.293, 11.523], [7.987, 1.631, 8.356], [7.657, 6.452, 5.59], [0.04, 3.918, 8.997], [5.44, 9.821, 7.487], [5.764, 9.775, 5.88], [8.961, 4.293, 8.636], [4.217, 0.187, 12.642], [7.338, 8.364, 11.133], [0.796, 1.353, 9.19], [3.611, 1.467, 5.961], [2.461, 5.691, 5.448], [5.784, 6.526, 12.714], [8.666, 0.412, 7.559], [7.957, 0.893, 11.407], [1.766, 6.825, 7.695], [0.862, 10.297, 9.119], [6.324, 6.992, 7.634], [8.181, 4.42, 10.034], [2.692, 3.394, 11.326], [6.371, 1.542, 8.428], [6.106, 6.777, 6.028], [4.172, 4.02, 19.478], [8.414, 3.063, 7.706], [5.112, 5.533, 5.625], [1.696, 10.205, 12.597], [1.471, 6.856, 6.086], [6.224, 8.505, 9.927], [0.758, 9.326, 10.337], [4.819, 0.511, 5.284], [1.123, 2.813, 11.42], [8.879, 8.308, 6.965], [2.772, 4.787, 12.152], [3.632, 4.993, 7.672], [3.628, 3.132, 5.638], [2.07, 7.596, 11.876], [2.679, 1.713, 14.249], [1.058, 8.845, 11.996], [6.605, 7.936, 12.531], [1.202, 9.896, 6.031], [1.726, 8.403, 5.551], [7.333, 5.628, 10.661], [1.096, 9.805, 7.635], [4.09, 7.516, 8.714], [7.354, 10.024, 5.552], [8.67, 1.34, 12.721], [2.58, 3.332, 9.658], [1.009, 2.893, 9.772], [10.402, 6.494, 5.818], [4.125, 9.439, 23.282], [9.382, 9.434, 23.294], [5.272, 0.686, 23.716], [3.16, 9.426, 19.514], [6.624, 2.341, 18.152], [0.346, 2.434, 21.897], [0.874, 0.99, 16.262], [5.597, 5.938, 21.897], [5.268, 4.188, 23.711], [3.899, 1.817, 16.728], [4.121, 5.935, 23.281], [8.128, 2.434, 21.711], [5.577, 0.706, 17.421], [1.463, 0.686, 22.179], [6.908, 4.049, 20.109], [5.844, 7.707, 18.35], [8.44, 7.723, 17.692], [8.52, 6.085, 19.624], [0.348, 9.435, 21.898], [8.123, 5.937, 21.71], [1.742, 0.633, 20.04], [9.4, 4.172, 19.8], [6.983, 5.873, 18.367], [1.458, 7.684, 22.175], [5.848, 4.244, 18.358], [3.134, 2.307, 19.656], [0.838, 7.977, 16.19], [2.832, 0.69, 23.654], [0.389, 0.786, 18.405], [0.025, 7.68, 23.709], [0.206, 7.894, 18.274], [5.267, 7.686, 23.712], [3.269, 7.069, 15.901], [7.044, 0.689, 20.157], [8.086, 0.686, 23.672], [3.066, 5.936, 19.466], [4.122, 2.435, 23.284], [4.247, 0.689, 19.324], [2.871, 5.932, 21.692], [6.682, 9.616, 18.147], [1.459, 4.184, 22.176], [2.876, 9.446, 21.694], [1.679, 4.257, 20.031], [5.603, 9.439, 21.902], [8.215, 2.376, 19.609], [1.813, 2.44, 18.172], [2.828, 4.187, 23.65], [9.38, 2.431, 23.293], [0.343, 5.933, 21.893], [4.554, 5.98, 17.93], [8.082, 7.686, 23.667], [6.713, 4.186, 22.193], [0.025, 4.183, 23.711], [6.442, 0.945, 15.715], [2.875, 2.433, 21.693], [6.077, 7.41, 16.261], [2.829, 7.688, 23.644], [9.508, 0.755, 19.914], [8.249, 9.55, 19.567], [1.928, 5.689, 17.815], [9.377, 5.932, 23.292], [7.002, 7.776, 20.07], [8.082, 4.185, 23.667], [8.132, 9.443, 21.711], [0.4, 4.129, 18.385], [0.029, 0.683, 23.714], [1.727, 7.612, 19.856], [6.717, 0.687, 22.196], [10.029, 5.941, 18.19], [5.602, 2.436, 21.903], [6.712, 7.687, 22.194], [3.437, 4.544, 15.429], [7.941, 7.616, 16.004], [4.277, 7.722, 19.72], [4.204, 9.169, 17.52], [1.78, 9.44, 18.014], [6.757, 5.323, 12.135], [2.737, 8.734, 16.341], [4.904, 5.874, 15.911], [5.122, 2.724, 14.647], [1.962, 5.476, 15.837], [1.069, 6.126, 14.375], [1.022, 3.834, 16.212], [9.664, 2.421, 18.003], [9.734, 9.704, 18.023], [10.334, 7.472, 14.611], [10.34, 8.348, 12.882], [8.995, 6.376, 15.166], [2.12, 2.235, 16.114], [8.859, 0.765, 15.048], [5.893, 4.393, 16.294], [9.56, 7.859, 19.968], [5.388, 6.043, 14.149], [4.453, 6.74, 11.808]]}, "structure_after_r2SCAN": {"cell_angstrom": [10.5, 10.5, 29.0], "elements": "O O O Si O Si O Si O O O Si Si O Si O Si O O Si O O O Si Si O O O Si Si O Si O Si O Si O Si O Si O O Si O Si O O O O Si O O O O O O O O O O Si O Si O Si O O O O O Si O Hf Hf O Hf O O O O O O Hf O Hf Hf O Hf O Hf O O O O O Hf Hf Hf O O Hf O Hf O O O O Hf Hf O O O Hf O O O Hf O O Hf O O O Hf O O O O O O Hf O Hf O O O Hf O O Hf O O Hf O Ti O O O O Ti Ti Sr Ti O O O O Ti O O Ti Sr O O O O", "tags": "1110100110100011111010010000001110010101011001001011010100111100100011102221121221221211112211121112121211212121221211222122212121112122121212211111111111111111111111", "positions_angstrom": [[2.52, 5.944, 9.97], [4.02, 2.508, 11.647], [4.403, 0.436, 9.866], [3.048, 6.274, 8.516], [6.02, 5.859, 9.742], [3.704, 4.766, 6.051], [3.866, 1.414, 7.561], [4.749, 1.053, 11.36], [8.739, 8.914, 14.972], [5.513, 8.206, 5.436], [2.907, 9.632, 14.674], [8.765, 9.824, 6.369], [5.03, 0.634, 8.378], [2.208, 0.648, 5.612], [2.807, 0.225, 13.504], [6.328, 1.255, 11.434], [5.651, 7.279, 9.05], [8.101, 9.774, 11.166], [8.49, 1.508, 9.906], [8.962, 6.721, 6.56], [8.197, 7.046, 10.681], [8.94, 5.704, 7.84], [10.147, 10.12, 5.524], [2.933, 6.307, 11.493], [7.987, 1.631, 8.356], [7.657, 6.452, 5.59], [0.04, 3.918, 8.997], [5.44, 9.821, 7.487], [5.764, 9.775, 5.88], [8.961, 4.293, 8.636], [4.192, 0.165, 12.583], [7.339, 8.384, 11.124], [0.801, 1.358, 9.208], [3.611, 1.467, 5.961], [2.461, 5.691, 5.448], [5.724, 6.551, 12.64], [8.666, 0.412, 7.559], [7.949, 0.912, 11.393], [1.766, 6.825, 7.695], [0.85, 10.304, 9.114], [6.324, 6.992, 7.634], [8.199, 4.431, 10.039], [2.7, 3.398, 11.331], [6.371, 1.542, 8.428], [6.106, 6.777, 6.028], [4.033, 3.99, 19.299], [8.414, 3.063, 7.706], [5.112, 5.533, 5.625], [1.666, 10.222, 12.438], [1.471, 6.856, 6.086], [6.24, 8.515, 9.895], [0.72, 9.272, 10.268], [4.819, 0.511, 5.284], [1.119, 2.854, 11.429], [8.879, 8.308, 6.965], [2.821, 4.8, 12.129], [3.632, 4.993, 7.672], [3.628, 3.132, 5.638], [2.059, 7.599, 11.864], [2.607, 1.71, 14.098], [1.023, 8.834, 11.924], [6.568, 7.956, 12.499], [1.202, 9.896, 6.031], [1.726, 8.403, 5.551], [7.347, 5.641, 10.658], [1.096, 9.805, 7.635], [4.09, 7.516, 8.714], [7.354, 10.024, 5.552], [8.654, 1.405, 12.686], [2.579, 3.327, 9.657], [1.007, 2.902, 9.789], [10.402, 6.494, 5.818], [3.983, 9.414, 23.105], [9.24, 9.409, 23.117], [5.13, 0.661, 23.539], [3.01, 9.405, 19.361], [6.482, 2.327, 17.978], [0.204, 2.409, 21.72], [0.766, 0.953, 16.095], [5.456, 5.913, 21.72], [5.126, 4.164, 23.534], [3.76, 1.824, 16.585], [3.979, 5.91, 23.104], [7.986, 2.409, 21.534], [5.424, 0.683, 17.291], [1.321, 0.661, 22.002], [6.79, 4.05, 19.921], [5.699, 7.686, 18.186], [8.259, 7.716, 17.483], [8.355, 6.032, 19.458], [0.207, 9.411, 21.722], [7.981, 5.913, 21.533], [1.603, 0.614, 19.862], [9.277, 4.134, 19.634], [6.826, 5.859, 18.186], [1.316, 7.66, 21.998], [5.704, 4.226, 18.196], [2.979, 2.295, 19.492], [0.661, 7.966, 16.028], [2.69, 0.666, 23.477], [0.24, 0.753, 18.249], [-0.117, 7.655, 23.532], [0.042, 7.851, 18.119], [5.126, 7.661, 23.535], [3.087, 7.058, 15.775], [6.895, 0.667, 19.961], [7.944, 0.661, 23.495], [2.909, 5.917, 19.307], [3.98, 2.41, 23.107], [4.091, 0.677, 19.15], [2.729, 5.908, 21.515], [6.53, 9.588, 17.963], [1.317, 4.159, 22.0], [2.735, 9.422, 21.517], [1.543, 4.229, 19.849], [5.461, 9.414, 21.725], [8.073, 2.35, 19.435], [1.656, 2.42, 17.997], [2.686, 4.162, 23.473], [9.238, 2.407, 23.116], [0.201, 5.908, 21.716], [4.398, 5.955, 17.764], [7.941, 7.662, 23.49], [6.571, 4.162, 22.016], [-0.117, 4.158, 23.534], [6.271, 0.925, 15.569], [2.733, 2.409, 21.516], [5.895, 7.395, 16.093], [2.687, 7.663, 23.467], [9.375, 0.738, 19.75], [8.1, 9.527, 19.4], [1.763, 5.667, 17.652], [9.235, 5.907, 23.116], [6.858, 7.753, 19.887], [7.94, 4.16, 23.49], [7.99, 9.419, 21.534], [0.243, 4.111, 18.221], [-0.113, 0.658, 23.537], [1.574, 7.582, 19.684], [6.575, 0.662, 22.019], [9.844, 5.912, 18.004], [5.46, 2.411, 21.726], [6.57, 7.662, 22.017], [3.269, 4.545, 15.269], [7.757, 7.653, 15.811], [4.126, 7.705, 19.55], [4.042, 9.165, 17.356], [1.622, 9.402, 17.856], [6.739, 5.354, 12.116], [2.582, 8.726, 16.215], [4.715, 5.862, 15.79], [4.992, 2.721, 14.542], [1.779, 5.46, 15.673], [0.898, 6.117, 14.216], [0.862, 3.816, 16.041], [9.509, 2.382, 17.813], [9.578, 9.679, 17.855], [10.167, 7.492, 14.475], [10.261, 8.365, 12.743], [8.801, 6.403, 14.962], [1.98, 2.232, 15.981], [8.736, 0.82, 15.043], [5.731, 4.387, 16.134], [9.396, 7.821, 19.777], [5.18, 6.048, 14.005], [4.456, 6.783, 11.638]]}, "run_times": ["melt and quench of 2 cells with the learned potential PET-MAD, 64 runs (166 atoms): 2,059 to 6,243 s each on 4 vCPUs (AMD EPYC, Intel Xeon).", "r²SCAN relaxation, 128 runs (166 atoms): 95 to 902 s each on 16 vCPUs (AMD EPYC, Intel Xeon).", "HSE06 single point, 4 runs (166 atoms): 474 to 616 s each on 16 vCPUs (AMD EPYC)."]}